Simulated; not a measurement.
{"property": "binding of a point defect to a dislocation", "host": "GaSb", "host_structure": "zinc-blende", "dislocation": "90° Shockley partial", "burgers_vector": "1/6⟨112⟩, 2.50 Å long", "line": "⟨110⟩", "glide_plane": "{111}", "core": "Ga core", "form": "glide set, with the double-period reconstruction", "defect": "Zn in place of Ga", "series": ["Substitutes for Ga, and its vacancy, at the 90° Shockley partial (Ga core; double period) in GaSb, by defect", "Zn in place of Ga at the dislocations of GaSb, by dislocation"], "definition": "The defect's energy in the perfect crystal less that at its best place found at the core, each over the same cell without it, so that a positive value means attraction. The defect is defined by the atoms added and removed, and may take any shape. The main value has the Fermi level at the middle of each method's own gap, and on each side the charge that HSE06 makes stable there, among those found. The cores' own bands keep their filling.", "cell": "A periodic cell of 576 atoms, 17.3 Å long along the line, has two straight dislocations of opposite sign, joined by a ribbon of intrinsic stacking fault. Each lies 21 Å from the nearest other, and the cell was strained to cancel its mean stress, except along the line. The two cores are chemically unlike, and can carry opposite charges, which shifts each one's electrostatic potential. One dislocation takes the defect.", "method": "Plane-wave PAW DFT in our DFT code, at 0 K, with no vibrations or spin–orbit coupling. Every run has a cutoff of 330 eV (the middle of its fade, and below the program's default for many elements), with our DFT code's larger frozen core for Sb, and Gaussian smearing of 0.01 eV. r²SCAN relaxed the structures, at its own lattice. The values in HSE06 and a dielectric-dependent r²SCAN hybrid (6.4% exact exchange, which is 1/ε∞ in r²SCAN) are single points on those. Each supercell's energy follows our DFT code's search for lower electronic states, magnetic ones included. The reference is a perfect supercell of 576 atoms with the same length along the line. Forces are under 0.02 eV/Å, at the k-point (¼, ¼, ¼). Charged cells have Kumagai and Oba's correction, with r²SCAN's static permittivity (a mean of 16.8), and the two cells are aligned by the potential at the atoms farthest from the cores. A charge counts only where our own test finds its carriers bound to the defect, and not spread through the cell or along a core. A carrier that only a hybrid's own relaxation would trap is missed.", "search": "At the core the learned potential PET-MAD made 64 relaxations, from unlike sites and from random leaps. At each charge of the main search another learned potential relaxed 44 starts. DFT relaxed 19 structures: the lowest of those and some sites picked for their strain or bonding, and at other charges its own lowest and some with a bond opened, and some for their likeness to the crystal's best. The perfect crystal was searched likewise, with 3 in DFT.", "known_errors": "This kind of calculation missed its small check against measurements. In Si, r²SCAN binds neutral O 44% and neutral B 90% more strongly than measured, and neutral Au 53% more weakly, though measurements average over sites. A weaker check of sites, mostly against images of nitride alloys, passed with 9 of 10: in eight cases in GaN, AlN and diamond (four from one experiment) r²SCAN puts the solute on the observed side of the core, as its size alone would, and in GaN it picks the dislocation that gathers more Al, but not the one that gathers more Mg. Binding energies in other hosts, and the charge levels, are unchecked. In 15 repeats, a cell with 1.8 times the atoms changed r²SCAN's binding by 0.025 eV (3%) on average, and by up to 0.08 eV (20%) for a charged dopant in GaAs. In 5, a longer line changed it by 0.016 eV (1%) on average. In 29 random cases, two searches from different seeds, one twice as wide and neither with exchanges of atoms, gave main values within 0.05 eV in 25. For a vacancy and an interstitial in SiC they differed by 0.6 and 0.7 eV (19 and 66%). In 6 cases the energy at some charge differed by over 0.1 eV, so the other charges and the levels are less sure. On 67 bindings in 14 semiconductors, r²SCAN in VASP differed by 0.024 eV (2%) on average, and at most by 0.18 eV (43%), for Cu in InP. That leaves out five in which VASP ended in another spin state, and those in which it gave no value. In 58 tests of r²SCAN, PBEsol and RPBE on small cells, these settings gave forces within 0.5% of those at 600 eV with the default cores.", "doubts": ["A charged defect's binding here includes the electrostatic potential of a charged line, which depends on the distance to the other core, and in a real crystal on its screening.", "Some of these results are doubtful; see the notes after them."], "charge": {"at_the_core": -1, "in_the_perfect_crystal": -1}, "binding_energy_eV": {"r²SCAN": -0.05, "HSE06": -0.04, "dielectric-dependent r²SCAN hybrid": -0.05}, "agreement": "All find repulsion. They span 0.01 eV, or 21% of their mean size.", "by_charge": {"+1": {"r²SCAN at the core": "3 Sb at 2.55–2.56 Å, 0.0 μB", "r²SCAN in the perfect crystal": "leaves holes in a band"}, "0": {"r²SCAN at the core": "4 Sb at 2.65–2.70 Å, 1.0 μB", "r²SCAN in the perfect crystal": "leaves holes in a band"}, "−1": {"r²SCAN at the core": "4 Sb at 2.65–2.71 Å, 0.0 μB", "r²SCAN in the perfect crystal": "4 Sb at 2.62 Å, 0.0 μB", "binding_eV": {"r²SCAN": -0.05, "HSE06": -0.04}}}, "charge_levels": {"about": "Transitions between the charges that count, in eV above the perfect crystal's valence edge, so with no shallow, hydrogen-like ones. HSE06 has only the charges that r²SCAN makes stable in or near its gap, at the core or in the crystal. The core's are given only within the window in which the clean core stays neutral, as judged by the clean array's bands and by opening a bond to trap two carriers.", "r²SCAN": {"crystal's_gap": 0.42, "in_the_perfect_crystal": "none found", "window": [0.07, 0.37], "at_the_core": {"+1/−1": 0.12}, "binding_eV_with_the_Fermi_level_at_the_window's_ends": [0.04, -0.05]}, "HSE06": {"crystal's_gap": 0.78, "in_the_perfect_crystal": "none found", "window": [0.1, 0.68], "at_the_core": {"+1/−1": 0.34}, "binding_eV_with_the_Fermi_level_at_the_window's_ends": [0.44, -0.04]}}, "by_place": {"about": "r²SCAN's binding at each unlike place that it relaxed, with the charge −1 there and in the perfect crystal. It leaves out 1 where the defect didn't hold that charge or the other dislocation changed, which may be lower.", "columns": ["x from the core's middle (Å)", "y", "the clean site's volume (% over the crystal's)", "nearest atoms", "binding (eV)"], "rows": [[10.1, -10.5, 0.1, "4 Sb at 2.61–2.62 Å", 0.01, "between the dislocations"], [-0.2, -3.3, 6.4, "4 Sb at 2.65–2.71 Å", -0.05], [3.9, -3.4, 2.7, "4 Sb at 2.62–2.71 Å", -0.06], [3.9, -3.3, 3.5, "4 Sb at 2.63–2.69 Å", -0.07], [-3.9, -3.4, 4.5, "4 Sb at 2.65–2.67 Å", -0.09], [0.2, -3.3, 5.2, "4 Sb at 2.62–2.74 Å", -0.09], [2.4, 3.8, -5.5, "4 Sb at 2.57–2.60 Å", -0.4], [-0.8, 0.3, -4.4, "1 Ga + 3 Sb at 2.47–2.68 Å", -0.46]]}, "structures_in_r²SCAN": {"about": "Of the main states. Atoms are given in Å from the guest, with z along the line, and at the core y normal to {111}. The crystal's nearest neighbours are 2.66 Å apart. A Löwdin charge depends on its basis, and suits only a comparison of the two places.", "clean_core": {"period_ang": 8.67, "in_8.67_ang_of_line": {"rings_of_3_4_5_or_7_atoms": {"5": 4, "7": 8}, "atoms_without_their_four_usual_neighbours": {"Ga bonded to 1 Ga and 3 Sb": 4}}, "shortest_and_longest_bonds_ang": {"Ga–Sb": [2.61, 2.79], "Ga–Ga": [2.49, 2.5]}, "least_and_greatest_bond_angle_deg": [91, 135]}, "at_the_core": {"ang_from_the_core's_middle": 3.3, "side": "away from the extra half-plane (stretched)", "clean_site's_Voronoi_volume_percent_over_the_crystal's": 6.4, "clean_site's_neighbours": {"Sb": 4}, "electron's_potential_energy_at_the_clean_site_over_the_far_atoms'_eV": 0.1, "nearest_atoms": "4 Sb at 2.65–2.71 Å", "ang_off_its_site": 0.03, "host_atoms_that_moved_over_0.3_bonds": 0, "Lowdin_charge_e": 1.15, "moment_added_to_the_cell_muB": 0.0, "charge_correction_eV": 0.04, "atoms": ["Zn 0.00 0.00 0.00", "Sb -2.48 -0.91 0.14", "Sb 1.48 -0.83 -2.05", "Sb -0.70 2.55 -0.37", "Sb 1.49 -0.84 2.10", "Ga 0.88 3.66 1.41", "Ga -3.80 -0.04 -2.02", "Ga 1.45 -3.50 -2.08", "Ga -2.45 -3.57 0.13", "Ga 0.38 0.02 -4.32", "Ga 0.37 0.02 4.32", "Ga 1.45 -3.51 2.22", "Ga -3.77 -0.02 2.32", "Ga 4.06 -0.01 -2.02", "Ga -3.12 3.46 0.18", "Ga -0.66 3.66 -2.82", "Ga 4.10 -0.06 2.27"]}, "in_the_perfect_crystal": {"nearest_atoms": "4 Sb at 2.62 Å", "ang_off_its_site": 0.0, "host_atoms_that_moved_over_0.3_bonds": 0, "Lowdin_charge_e": 1.17, "moment_added_to_the_cell_muB": 0.0, "charge_correction_eV": 0.04, "atoms": ["Zn 0.00 0.00 0.00", "Sb 1.24 -0.87 -2.14", "Sb 1.24 -0.87 2.14", "Sb 0.00 2.62 0.00", "Sb -2.47 -0.87 0.00", "Ga 0.03 -0.02 4.32", "Ga 1.26 -3.51 2.18", "Ga 1.26 -3.51 -2.18", "Ga 0.03 -0.02 -4.32", "Ga -2.52 -3.51 0.00", "Ga -1.23 3.54 2.14", "Ga -3.75 -0.02 2.14", "Ga 2.47 3.54 0.00", "Ga 3.73 -0.02 2.18", "Ga 3.73 -0.02 -2.18", "Ga -1.23 3.54 -2.14", "Ga -3.75 -0.02 -2.14"]}}, "notes_on_the_results": {"doubts": ["The defect is hardly bound or is repelled, so the value is only that of the best place tried, 3 Å from the core's middle, and would tend to zero farther out.", "Our DFT code warned of gap_may_close in HSE06 and the dielectric-dependent r²SCAN hybrid."]}, "run_times": ["r²SCAN relaxation of the host alone in the dipole's cell, with a search for lower electronic states, in our DFT code (576 atoms): 64 s on one H100.", "a search of a defect's sites and shapes, with the learned potential PET-MAD, 2 runs (576 atoms): 198 to 228 s each on 16 vCPUs (AMD EPYC, Intel Xeon).", "r²SCAN relaxation of the defect in the dipole's cell, with a search for lower electronic states, in our DFT code, 19 runs (576 atoms): 59 to 267 s each on one H100.", "relaxations with a learned potential, and not DFT, 6 runs (576 atoms): 3 to 8 s each on one shared H100.", "r²SCAN relaxation of the host after the guest has left, in the dipole's cell, with a search for lower electronic states, in our DFT code (576 atoms): 97 s on one H100.", "HSE06 single point of the defect in the dipole's cell, with a search for lower electronic states, in our DFT code, 2 runs (576 atoms): 129 to 135 s each on one H100.", "HSE06 single point of the host alone in the dipole's cell, with a search for lower electronic states, in our DFT code (576 atoms): 132 s on one H100.", "r²SCAN relaxation of carriers that the clean core traps, in the dipole's cell, with a search for lower electronic states, in our DFT code, 2 runs (576 atoms): 65 to 146 s each on one H100.", "HSE06 single point of carriers that the clean core traps, in the dipole's cell, with a search for lower electronic states, in our DFT code (576 atoms): 147 s on one H100.", "dielectric-dependent r²SCAN hybrid single point of the defect in the dipole's cell, with a search for lower electronic states, in our DFT code (576 atoms): 174 s on one H100.", "dielectric-dependent r²SCAN hybrid single point of the host alone in the dipole's cell, with a search for lower electronic states, in our DFT code (576 atoms): 180 s on one H100.", "r²SCAN relaxation of the host alone in the perfect supercell, with a search for lower electronic states, in our DFT code (576 atoms): 57 s on one H100.", "r²SCAN relaxation of the defect in the perfect supercell, with a search for lower electronic states, in our DFT code, 3 runs (576 atoms): 58 to 73 s each on one H100.", "HSE06 single point of the defect in the perfect supercell, with a search for lower electronic states, in our DFT code (576 atoms): 133 s on one H100.", "HSE06 single point of the host alone in the perfect supercell, with a search for lower electronic states, in our DFT code (576 atoms): 136 s on one H100.", "dielectric-dependent r²SCAN hybrid single point of the defect in the perfect supercell, with a search for lower electronic states, in our DFT code (576 atoms): 170 s on one H100.", "dielectric-dependent r²SCAN hybrid single point of the host alone in the perfect supercell, with a search for lower electronic states, in our DFT code (576 atoms): 161 s on one H100."]}